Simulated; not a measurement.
{"formula": "Sr2Cu3O4Br2", "space_group": "I4/mmm", "property": "magnetic ground state among collinear orders", "method": {"name": "r²SCAN", "program": "dft", "known_error": "On insulators without a U in our tests, it told rightly whether a magnet has a net moment or is an antiferromagnet in 124 of 135, missed measured ordered moments by 0.4 μB on average, and gave an order to 9 of 22 that really have none. Its competing phases and elements may have used one too. Put on one zero, their energies agreed within 0.13 meV per atom in nine of ten, but about one magnetic run in fifty ended in another state."}, "notes": ["The moments are spins alone, and a site's is that within a sphere whose radius is about 0.4 of its atom's shortest bond.", "A label such as Cu1 counts that element's sites, in the structure's order."], "caution": "Some of these results are doubtful; see the notes after them.", "structure": {"cell": {"a": 5.47, "c": 13.479}, "sites": [["Sr", "4e", 0, 0, 0.3705], ["Cu", "2a", 0, 0, 0], ["Cu", "4c", 0, 0.5, 0], ["O", "8h", 0.251, 0.251, 0], ["Br", "4d", 0, 0.5, 0.25]], "relaxed_in": "r²SCAN", "starting_structure": "a measured one from the Crystallography Open Database"}, "values": {"magnetic_order": "ferrimagnetic", "kind_of_order_is_decided_in_this_method": false, "net_moment_μB_per_formula_unit": 1.0, "magnetisation_T": 0.058, "site_moments_μB": {"Cu1": 0.66, "Cu2": [0.52, -0.52], "O": 0.09}, "list_of_orders": [{"order": "the ground state's order (spins opposed in half of the Cu1–Cu2 pairs at 2.73 Å, all of the Cu2–Cu2 pairs at 3.86 Å, none of the Cu1–Cu1 pairs at 5.46 Å and all of the Cu2–Cu2 pairs at 6.77 Å)", "energy_meV_per_magnetic_atom": -56}, {"order": "spins opposed in half of the Cu1–Cu2 pairs at 2.73 Å, all of the Cu2–Cu2 pairs at 3.86 Å, none of the Cu1–Cu1 pairs at 5.46 Å and none of the Cu2–Cu2 pairs at 6.77 Å", "energy_meV_per_magnetic_atom": -54}, {"order": "spins opposed in all of the Cu1–Cu1 pairs at 5.46 Å (0.6 μB on only 1/3 of the Cu)", "energy_meV_per_magnetic_atom": -8.0}, {"order": "parallel spins (0.6 μB on only 1/3 of the Cu)", "energy_meV_per_magnetic_atom": 0}]}, "ground_state": {"method": "r²SCAN", "program": "dft", "energy_above_hull_meV_per_atom": 10}, "notes_on_the_results": {"notes": ["By their coarse meshes of k-points, the list's energies can be several meV off.", "The magnetic order is undecided, since the lowest states are too close to rank with confidence. One of them has opposed spins and no net moment, and the values are for another. Spins are opposed in half of the Cu1–Cu2 pairs at 2.74 Å and in all of the Cu2–Cu2 pairs at 3.87 Å. The pairs that O bridges at over 140° are Cu–O–Cu at 3.87 Å (180°), all opposed.", "This is the lowest state found from 13 collinear starts. The list's distances and energies, per Cu, are from rougher runs with fewer k-points, on the structure relaxed from parallel spins. With the two compared states relaxed and with the full k-points, this state lies 56 meV per Cu below parallel spins. The list leaves out further states, from 0.0 up.", "Without a U, the gap in r²SCAN of a compound with moments on an open d shell can be several times too narrow."]}}